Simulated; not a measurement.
{"formula": "Cu2MgSiTeSe3", "space_group": "Cm", "property": "lattice thermal conductivity", "of": {"temperature_K": 300}, "method": {"name": "the phonons' Boltzmann equation with three-phonon, four-phonon and isotope scattering, and wave-like tunnelling between branches, on forces from r²SCAN", "program": "The DFT code, phono3py 4.13 and FourPhonon 1.3, with our own scripts for the force constants", "known_error": "In our test of r²SCAN near 300 K on 44 crystals that are bonded in three dimensions, it lay typically 13% above single crystals' measured values and 50% above polycrystals', and one in ten was off by a factor of 2."}, "notes": ["Te and Se are ordered here on sites with like surroundings, over which a real sample may mix them at random. The conductivity is the ordered model's. Scattering by disorder is left out, so the disordered alloy's may be several times lower, above all where it mixes unlike masses.", "The conductivity is a mean over directions, for the perfect lattice as it is at 0 K, whether or not that survives to this temperature.", "The force constants were fitted to the forces in 178 randomly displaced supercells, with Born charges found by perturbation theory with r²SCAN.", "The strongest bonds set the cubic forces' share, which says little of a loosely held atom.", "The carriers' medians are weighted by the heat that each mode carries, and that of the free path needn't be the product of the other two. These medians follow whichever modes still carry the heat, so more scattering can raise them.", "Branches are counted from the lowest at each wavevector.", "The phonons' mesh has 1,458 wavevectors, and a listed mode's share of the heat is that of all its equivalent wavevectors together. The modes nearest Γ also stand for the longer waves that the mesh misses, so their shares, and those of the lowest frequencies, depend on the mesh.", "Tunnelling between branches is in the conductivity, and is left out of the shares of the heat and of the medians.", "The grains' walls are taken to scatter every phonon. The values by axis within one grain have the bulk crystal's tunnelling.", "An element's sites are numbered in the order in which the structure lists them.", "Wavevectors q are in the reciprocal axes of the conventional cell. After ≡ comes the shortest equivalent one.", "The values leave out spin–orbit coupling.", "The remaining notes are on the crystal's structure and ground state.", "r²SCAN puts Cu's and Ag's filled d levels too high, so such a compound's gap is typically 0.6 to 1.1 eV too narrow, and can close."], "structure": {"cell": {"a": 8.221, "b": 8.182, "c": 6.846, "beta": 125.95}, "sites": [["Cu", "4b", 0, 0.2374, 0], ["Mg", "2a", 0.4959, 0, 0.4671], ["Si", "2a", 0.9797, 0, 0.4823], ["Te", "2a", 0.3571, 0, 0.7535], ["Se", "2a", 0.885, 0, 0.7397], ["Se", "4b", 0.3611, 0.2746, 0.2292]], "relaxed_in": "r²SCAN", "starting_structure": "a calculated one from the Open Quantum Materials Database"}, "values": {"conductivity_W_per_m_K": 4.3, "conductivity_by_axis_W_per_m_K": {"a": 4.2, "b": 4.7, "c": 4.1}, "isotopically_pure_conductivity_W_per_m_K": 4.4, "conductivity_in_100_nm_grains_W_per_m_K": 2.1, "conductivity_by_axis_within_one_100_nm_grain_W_per_m_K": {"a": 2.0, "b": 2.4, "c": 1.8}, "frequency_below_which_heat_is_carried_in_100_nm_grains_cm-1": {"50%": 42, "90%": 105}, "percent_of_heat_by_the_lowest_three_branches_in_100_nm_grains": 71, "lattice_thermal_diffusivity_mm2_per_s": 2.6, "isochoric_heat_capacity_MJ_per_m3_K": 1.65, "heat_carriers": {"median_free_path_nm": 140, "median_speed_km_per_s": 2.2, "median_lifetime_ps": 45, "percent_of_heat_capacity_that_carries_half_the_heat": 0.35}, "frequency_below_which_heat_is_carried_cm-1": {"50%": 29, "90%": 73}, "percent_of_heat_by_frequency_cm-1": {"0 to 20": 29, "20 to 40": 42, "40 to 60": 16, "60 to 80": 5, "80 to 100": 3, "100 to 120": 2, "over 120": 4}, "percent_of_heat_by_branch": {"1": 35, "2": 32, "3": 19, "4": 1, "5": 2, "6": 3, "7 to 24": 8}, "modes_that_carry_the_most_heat": [{"branch": 1, "at": "q = (1/9, 1/9, 0)", "equivalent_wavevectors": 4, "frequency_cm-1": 15, "speed_km_per_s": 2.5, "lifetime_ps": 220, "percent_of_heat": 3.2}, {"branch": 1, "at": "q = (1/9, 1/9, −1/9)", "equivalent_wavevectors": 4, "frequency_cm-1": 15, "speed_km_per_s": 2.5, "lifetime_ps": 190, "percent_of_heat": 2.6}, {"branch": 3, "at": "q = (0, 1/9, 0)", "equivalent_wavevectors": 2, "frequency_cm-1": 21, "speed_km_per_s": 4.5, "lifetime_ps": 110, "percent_of_heat": 2.4}, {"branch": 2, "at": "q = (1/9, 0, −1/9)", "equivalent_wavevectors": 2, "frequency_cm-1": 12, "speed_km_per_s": 2.2, "lifetime_ps": 340, "percent_of_heat": 2.3}, {"branch": 1, "at": "q = (0, 1/9, 0)", "equivalent_wavevectors": 2, "frequency_cm-1": 8, "speed_km_per_s": 1.8, "lifetime_ps": 630, "percent_of_heat": 2.2}, {"branch": 3, "at": "q = (1/9, 0, 0)", "equivalent_wavevectors": 2, "frequency_cm-1": 27, "speed_km_per_s": 4.6, "lifetime_ps": 72, "percent_of_heat": 2.2}, {"branch": 1, "at": "q = (0, 0, 1/9)", "equivalent_wavevectors": 2, "frequency_cm-1": 17, "speed_km_per_s": 2.5, "lifetime_ps": 230, "percent_of_heat": 2.0}, {"branch": 2, "at": "q = (1/9, 1/9, 0)", "equivalent_wavevectors": 4, "frequency_cm-1": 19, "speed_km_per_s": 2.6, "lifetime_ps": 130, "percent_of_heat": 2.0}], "heat_capacity_weighted_anharmonic_linewidth_percent_of_frequency": 2.2, "cubic_forces_at_classical_thermal_displacements_percent_of_harmonic": 21, "four_phonon_percent_of_heat_carrying_phonons_scattering": 14, "tunnelling_percent_of_conductivity": 2}, "ground_state": {"method": "r²SCAN", "program": "dft", "energy_above_hull_meV_per_atom": 49, "magnetic_order": "none"}, "notes_on_the_results": {"notes": ["The conductivity would be 17% higher without four-phonon scattering, and 1% lower in the relaxation-time approximation.", "Our own correction for the longest sound waves, which phono3py's mesh samples poorly, gives 16% of the conductivity.", "Tunnelling isn't calculated again for the mean values without four-phonon scattering, with one isotope of each element and in grains, but is held at 0.10 W/(m K).", "By the fitted force constants, the lowest optical mode at Γ is 57 cm⁻¹, with 32% of its kinetic energy on Te, 31% on Cu and 27% on Se (14% on Se1 and 12% on Se2); and the lowest mode of the waves that double the cell, at the zone-boundary point q = (1, 0, 0) ≡ (0, 1, 0), is 42 cm⁻¹, moving the atoms mostly along b, with 46% of its kinetic energy on Cu, 32% on Te and 22% on Se (18% on Se1).", "A separate calculation of its harmonic spectrum, by frozen waves, found no imaginary mode at its own wavevectors."]}, "run_times": {"this_property": ["Drawing of randomly displaced supercells: 2 s on 4 vCPUs (AMD EPYC).", "r²SCAN single point, 157 runs: from 12 s (24 atoms, 12 k-points) to 2.1 min (40 atoms, 16 k-points) on 4 vCPUs, summing to 87 min.", "r²SCAN single point, 25 runs: from 7 s (32 atoms, 12 k-points) to 22 s (40 atoms, 12 k-points) on 16 vCPUs, summing to 5.2 min.", "r²SCAN DFPT permittivity and Born charges with their ground state (8 atoms, 128 k-points, 432-point k-mesh for the density and further k-points of its own for the field's response): 2.2 min on 16 vCPUs (Intel Xeon).", "phono3py and FourPhonon, phonon Boltzmann transport with three-phonon scattering and randomly sampled four-phonon processes, after a fit of force constants to given forces (8 atoms, 1,458 three-phonon q-points): 4.3 min on 16 vCPUs (Intel Xeon).", "Together these used 8.9 vCPU-hours."]}}